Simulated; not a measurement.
{"formula": "FePd5Zn2", "space_group": "Pbam", "property": "electric field gradients and quadrupole couplings", "method": {"name": "r²SCAN", "program": "our DFT code", "known_error": "In our tests on 74 crystals, none a known magnet or with a U, 83 quadrupole couplings lay typically 10% from the measured ones, but small ones can be far off, and in four salts with nearly degenerate d orbitals Fe's Mössbauer splittings were mostly 1.6 to 3 times too large."}, "notes": ["The gradients are for atoms at rest. Vzz is the tensor's principal value of largest size. A coupling is the size of eQVzz/h, for the isotope's tabulated quadrupole moment Q (Stone, IAEA, INDC(NDS)-0833, 2021). A site's number counts its element's sites in the structure's order.", "The remaining notes are on the crystal's structure and ground state.", "r²SCAN puts the magnetic metals Cr, Fe and Co too low in energy beside many of their compounds, so one that has been made can seem unstable, most of all where that element is among its competing phases.", "r²SCAN can give a metal moments that are too large, or that the real one lacks, and can choose the wrong order."], "caution": "Some of these results are doubtful; see the notes after them.", "values": {"sites": {"Fe": {"Vzz_1e21_V_per_m2": 3.72, "asymmetry": 0.58}, "Pd1": {"Vzz_1e21_V_per_m2": 3.8, "asymmetry": 0.97, "isotope": "105Pd", "quadrupole_coupling_size_MHz": 60.6, "highest_NQR_line_MHz": 16.1}, "Pd2": {"Vzz_1e21_V_per_m2": 4.15, "asymmetry": 0.93, "isotope": "105Pd", "quadrupole_coupling_size_MHz": 66.2, "highest_NQR_line_MHz": 17.7}, "Pd3": {"Vzz_1e21_V_per_m2": 0.71, "asymmetry": 0.64, "isotope": "105Pd", "quadrupole_coupling_size_MHz": 11.3, "highest_NQR_line_MHz": 3.18}, "Zn": {"Vzz_1e21_V_per_m2": -1.37, "asymmetry": 0.97, "isotope": "67Zn", "quadrupole_coupling_size_MHz": 4.03, "highest_NQR_line_MHz": 1.07}}}, "structure": {"cell": {"a": 5.321, "b": 10.197, "c": 4.213}, "sites": [["Fe", "2a", 0, 0, 0], ["Pd", "2c", 0, 0.5, 0], ["Pd", "4g", 0.1378, 0.2338, 0], ["Pd", "4h", 0.165, 0.8862, 0.5], ["Zn", "4h", 0.1558, 0.63, 0.5]], "relaxed_in": "r²SCAN", "starting_structure": "a calculated one from the Alexandria database"}, "ground_state": {"method": "r²SCAN", "program": "our DFT code", "energy_above_hull_meV_per_atom": 24, "magnetic_order": "antiferromagnetic", "kind_of_order_is_decided_in_this_method": false}, "notes_on_the_results": {"notes": ["The gradient at Pd1, Pd2 and Pd3 is what is left of large parts that cancel. In our repeats of gradients over 0.3 × 10²¹ V/m² that passed our other checks, our DFT code's and VASP's sizes differed by over a quarter at 3 of 36 sites of Pd and 12 of 55 of Pt.", "At Fe, Pd1, Pd2 and Pd3, a coarser mesh of k-points may change the gradient by up to a quarter, or by 0.04 × 10²¹ V/m² where it is small.", "The gradients are those of the magnetic state, whose order, uneven filling of the orbitals or slight distortion can give a site a gradient or an asymmetry that the structure's symmetry forbids. Where it makes a site's atoms differ, the largest is given. Vzz runs from +4.00 to +4.15 at Pd2 and from +0.50 to +0.71 at Pd3. An NQR line leaves out the hyperfine field of that order, which would split it.", "Where the asymmetry is near 1, Vzz's sign and axis say little.", "The remaining notes are on the crystal's structure and ground state.", "The magnetic order is undecided, since the lowest states are too close to rank with confidence."]}, "run_times": {"this_property": ["Our DFT code, r²SCAN single point with electric field gradients, 2 runs (32 atoms, spin-polarised): 3.2 min (126 k-points) and 5.9 min (224 k-points) on 16 vCPUs (Intel Xeon)."]}}